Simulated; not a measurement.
{"formula": "Ba6Pd3Au", "space_group": "P2_1/m", "property": "orbital make-up of the electronic states", "method": {"name": "r²SCAN, with Löwdin's projections of the states", "program": "our DFT code", "known_error": "In our tests on 61 crystals, our DFT code and VASP agreed within 0.05 eV on a centre and 1 point on a share nine times in ten, but another choice of orbitals often changes a share by 10 to 60% of itself, and typically moves a centre by 0.1 eV, or by 0.3 for an early metal's d and 0.7 for a metal's p."}, "notes": ["Our DFT code projects the states on free atoms' orbitals, made orthogonal by Löwdin's method, and our own script averages over energy, so counts and shares are approximate.", "A shell's centre is the mean energy of the middle 80% of its filled states, over all its element's atoms, and its marks are the means around their 10% and 90% points. Its count includes its share of the bonds, so a formally empty shell has one too.", "Energies are from the Fermi level, and states are counted down to −12 eV, or −17 for Ba 5p. A shell may have gaps between its marks, so its centre is a mean and needn't be a level. Weight in a distant band can pull a mark far out, and the centre too.", "Densities of states are of both spins, and are converged to about 5%, except beside narrow peaks and in dips. Those at the Fermi level are averaged over about 0.1 eV, so beside a steep edge they take in its tail.", "The rest of the states lies in shells that aren't named, such as most elements' outer s, or in no orbital, as between the atoms. Most metals' empty p shells aren't projected on, so their neighbours' counts and shares take in part of that weight.", "The empty d shell of Ba is projected on for the shares, and not for the counts.", "The d shell of Ba is wide enough to take in part of the neighbours' states, so its weight at the Fermi level can be too high.", "These states are calculated without spin–orbit coupling, which would split Au 5d and Ba 5p."], "structure": {"cell": {"a": 13.239, "b": 4.632, "c": 13.379, "beta": 109.65}, "sites": [["Ba", "2e", 0.0415, 0.25, 0.3938], ["Ba", "2e", 0.1054, 0.25, 0.9389], ["Ba", "2e", 0.3851, 0.25, 0.5407], ["Ba", "2e", 0.573, 0.25, 0.9048], ["Ba", "2e", 0.7114, 0.25, 0.246], ["Ba", "2e", 0.7683, 0.25, 0.736], ["Pd", "2e", 0.0609, 0.25, 0.165], ["Pd", "2e", 0.3427, 0.25, 0.9209], ["Pd", "2e", 0.7986, 0.25, 0.5031], ["Au", "2e", 0.4485, 0.25, 0.303]], "relaxed_in": "r²SCAN", "starting_structure": "a calculated one from the Alexandria database"}, "values": {"filled_shells": {"Ba 5p": {"electrons_per_atom": 6.0, "centre_eV": -14.27, "lower_mark_eV": -14.6, "upper_mark_eV": -14.1}, "Pd 4d": {"electrons_per_atom": 9.7, "centre_eV": -2.87, "lower_mark_eV": -3.1, "upper_mark_eV": -2.7}, "Au 5d": {"electrons_per_atom": 9.9, "centre_eV": -4.52, "lower_mark_eV": -4.6, "upper_mark_eV": -4.4}}, "states_at_the_fermi_level_per_eV_per_atom": 0.64, "mean_states_per_eV_per_atom_in_ranges_from_the_fermi_level": {"−1.5 to 0 eV": 0.34, "−0.3 to 0 eV": 0.46, "0 to 0.3 eV": 0.73, "0 to 1.5 eV": 1.13}, "shares_at_the_fermi_level_percent": {"Ba 5d": 67, "Pd 4d": 2, "Au 5d": 1, "the rest": 31}, "states_at_the_fermi_level_per_eV_per_atom_of_its_element": {"Ba 5d": 0.71, "Pd 4d": 0.046, "Au 5d": 0.032}}, "ground_state": {"method": "r²SCAN", "program": "our DFT code", "energy_above_hull_meV_per_atom": 28, "magnetic_order": "none"}, "notes_on_the_results": {"notes": ["Within 1.5 eV of the Fermi level the density of states, per eV and atom and averaged over about 0.1 eV, is highest (2.01) at the upper end of that range. Unaveraged, it is under 0.002, as in a gap or a very light band, from about −1.43 to −1.18 eV."]}, "run_times": {"this_property": ["Our DFT code, r²SCAN single point with density of states, 2 runs (20 atoms, 72 k-points, 504-point k-mesh for the density of states): 3.4 to 7.2 min each on 16 vCPUs (Intel Xeon).", "Of these, the runs added for the analysis of the shells (methods run: r²SCAN) used 1.9 vCPU-hours.", "Of these, the runs added for the analysis of the Fermi level (methods run: r²SCAN) used 54 vCPU-minutes.", "A calculation may also rest on runs that weren't added for it."]}}